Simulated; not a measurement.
{"formula": "Ag2Hg2US6", "space_group": "C2/m", "property": "spin–orbit splittings at the band edges", "method": {"name": "r²SCAN with spin–orbit coupling", "program": "dft", "known_error": "In our tests on 11 semiconductors with no atom heavier than tellurium, r²SCAN's split-off energies were typically 5% under the measured ones (in Carrier and Wei, arXiv:cond-mat/0403409), while its gaps are usually too narrow, and its spin splittings have had only one test against measurement (Sakano et al., arXiv:1205.3005)."}, "notes": ["The bands, and so the gap, were made self-consistent with spin–orbit coupling, with no atom moved.", "The remaining notes are on the crystal's structure and ground state.", "r²SCAN+rVV10 puts Cu's and Ag's filled d levels too high, so such a compound's gap is typically 0.6 to 1.1 eV too narrow, and can close.", "With spin–orbit coupling a gap in r²SCAN+rVV10 is usually too narrow, so it needn't be nearer the real one than the gap without."], "caution": "The crystal's structure or ground state is in some doubt; see the notes after the results.", "values": {"r²SCAN_gap_without_the_coupling_eV": 0.18, "r²SCAN_gap_with_the_coupling_eV": 0.0}, "structure": {"cell": {"a": 6.947, "b": 11.141, "c": 6.749, "beta": 102.51}, "sites": [["Ag", "4g", 0, 0.3183, 0], ["Hg", "4h", 0, 0.1564, 0.5], ["U", "2a", 0, 0, 0], ["S", "4i", 0.2817, 0, 0.8254], ["S", "8j", 0.1973, 0.1628, 0.2517]], "relaxed_in": "r²SCAN+rVV10", "starting_structure": "a calculated one from the Alexandria database"}, "ground_state": {"method": "r²SCAN+rVV10", "program": "dft", "energy_above_hull_meV_per_atom": 93, "magnetic_order": "none"}, "notes_on_the_results": {"notes": ["With the coupling any gap is under 0.05 eV in this functional, so there are no band edges to tell of.", "HSE06 with the coupling keeps a gap, of 0.95 eV.", "The remaining notes are on the crystal's structure and ground state.", "The crystal's relaxation moved far from the starting structure.", "Spin–orbit coupling takes the ground state's density of states at the Fermi level from 0.00 to 0.39 per eV per atom."]}, "run_times": {"this_property": ["r²SCAN single point, 2 runs (11 atoms): 12 s (36 k-points) and 31 s (180 k-points) on 4 vCPUs (Intel Xeon).", "r²SCAN single point with band energies (11 atoms, 96 k-points, bands at 159 k-points): 27 s on 16 vCPUs (Intel Xeon).", "r²SCAN single point with band energies (11 atoms, 96 k-points, bands at 26 k-points): 27 s on 4 vCPUs (Intel Xeon).", "r²SCAN+SOC single point with band energies (11 atoms, 4×4×4 k-mesh, with a search for the band edges over many further k-points): 26 s on 16 vCPUs (Intel Xeon).", "Together these used 19 vCPU-minutes."]}}